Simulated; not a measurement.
{"formula": "Ca3(PO4)2", "space_group": "P2_1/c", "property": "Bader charges", "method": {"name": "r²SCAN, with Bader's analysis of the density", "program": "our DFT code", "known_error": "In our tests on over 100 crystals, our DFT code's and VASP's mean charges of an element differed by 0.01 e in the median, and by about 0.3 e at most, in perchlorates, where our DFT code's match a calculation with all the electrons."}, "notes": ["A Bader charge is not an oxidation state: in a salt it's usually smaller, and in an alloy it also counts how the atoms share the space.", "Our own script averages the atoms' charges, and gives any maximum of the density on a bond between two like atoms of a non-metal or metalloid to those atoms.", "The remaining notes are on the crystal's structure and ground state.", "The gap in r²SCAN is typically 20 to 30% too narrow, by our tests."], "caution": "The crystal's structure or ground state is in some doubt; see the notes after the results.", "values": {"mean_charges_e": {"Ca": 1.66, "P": 3.87, "O": -1.59}, "mean_basin_volumes_Å3": {"Ca": 13.2, "P": 2.8, "O": 18.5}}, "structure": {"cell": {"a": 5.448, "b": 9.388, "c": 9.573, "beta": 123.76}, "sites": [["Ca", "2a", 0, 0, 0], ["Ca", "4e", 0.0655, 0.1449, 0.6356], ["P", "4e", 0.3161, 0.6928, 0.2926], ["O", "4e", 0.1614, 0.5909, 0.1404], ["O", "4e", 0.2012, 0.6531, 0.7373], ["O", "4e", 0.2378, 0.649, 0.4188], ["O", "4e", 0.35, 0.1848, 0.1273]], "relaxed_in": "r²SCAN", "starting_structure": "a guess, made by putting other elements into another crystal's structure, and relaxing or resizing it with learned potentials"}, "ground_state": {"method": "r²SCAN", "program": "our DFT code", "energy_above_hull_meV_per_atom": 56, "magnetic_order": "none"}, "notes_on_the_results": {"notes": ["The basins leave out 5% of the cell, where the density is under 0.001 electrons per bohr³.", "The remaining notes are on the crystal's structure and ground state.", "The crystal lies 56 meV per atom above another structure of this formula, one from the Materials Project in space group R3.", "Another structure of this formula, a measured one (COD 9005865) in space group R-3m, lies 41 meV per atom below the crystal."]}, "run_times": {"this_property": ["Our DFT code, r²SCAN single point with Bader charges (26 atoms, 108 k-points): 25 s on 16 vCPUs (AMD EPYC)."]}}